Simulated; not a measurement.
{"formula": "C4H7N3O2", "space_group": "P2_1/c", "property": "Bader charges", "method": {"name": "r²SCAN+rVV10, with Bader's analysis of the density", "program": "our DFT code", "known_error": "In our tests on over 100 crystals, our DFT code's and VASP's mean charges of an element differed by 0.01 e in the median, and by about 0.3 e at most, in perchlorates, where our DFT code's match a calculation with all the electrons."}, "notes": ["Sites are numbered by element in the order of the structure's list, and are given only where an element's atoms differ by 0.05 e or more.", "A Bader charge is not an oxidation state: in a salt it's usually smaller, and in an alloy it also counts how the atoms share the space.", "Our own script averages the atoms' charges, and gives any maximum of the density on a bond between two like atoms of a non-metal or metalloid to those atoms.", "The remaining notes are on the crystal's structure and ground state.", "In a crystal of molecules, the gap in r²SCAN+rVV10 was typically 35 to 45% narrower than by G₀W₀ in our tests."], "structure": {"cell": {"a": 7.592, "b": 9.762, "c": 7.33, "beta": 102.23}, "sites": [["C", "4e", 0.0024, 0.1223, 0.24], ["C", "4e", 0.2389, 0.2408, 0.1568], ["C", "4e", 0.2453, -0.002, 0.1624], ["C", "4e", 0.3257, 0.1158, 0.1273], ["H", "4e", 0.0264, 0.5904, 0.7464], ["H", "4e", 0.2547, 0.0507, 0.6593], ["H", "4e", 0.2704, 0.6757, 0.0512], ["H", "4e", 0.2832, 0.7354, 0.3797], ["H", "4e", 0.3004, 0.6021, 0.6446], ["H", "4e", 0.4328, 0.1397, 0.5881], ["H", "4e", 0.4503, 0.1163, 0.0787], ["O", "4e", 0.1504, 0.6173, 0.2176], ["O", "4e", 0.3559, 0.7097, 0.9797], ["N", "4e", 0.079, 0.2416, 0.2094], ["N", "4e", 0.0877, 0.0007, 0.2207], ["N", "4e", 0.314, 0.1397, 0.6316]], "relaxed_in": "r²SCAN+rVV10", "starting_structure": "a measured one from the Crystallography Open Database"}, "values": {"mean_charges_e": {"C": 0.89, "H": 0.43, "O": -1.27, "N": -1.34}, "charges_of_unlike_sites_e": {"C1": 1.93, "C2": 1.16, "C3": 0.44, "C4": 0.04, "H1": 0.52, "H2": 0.5, "H3": 0.63, "H4": 0.61, "H5": 0.14, "H6": 0.5, "H7": 0.1}, "mean_basin_volumes_Å3": {"C": 7.9, "H": 3.2, "O": 17.2, "N": 14.8}}, "ground_state": {"method": "r²SCAN+rVV10", "program": "our DFT code", "energy_above_hull_meV_per_atom": 94, "magnetic_order": "none"}, "notes_on_the_results": {"notes": ["The remaining notes are on the crystal's structure and ground state.", "Its volume ends 5% smaller than in the measured structure from which it began. The calculation leaves out thermal and zero-point expansion."]}, "run_times": {"this_property": ["Our DFT code, r²SCAN+rVV10 single point with Bader charges (64 atoms, 72 k-points): 46 s on 16 vCPUs (Intel Xeon)."]}}